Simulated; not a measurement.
{"formula": "Mn2AlB2", "space_group": "Cmmm", "property": "Bader charges", "method": {"name": "r²SCAN, with Bader's analysis of the density", "program": "our DFT code", "known_error": "In our tests on over 100 crystals, our DFT code's and VASP's mean charges of an element differed by 0.01 e in the median, and by about 0.3 e at most, in perchlorates, where our DFT code's match a calculation with all the electrons."}, "notes": ["A Bader charge is not an oxidation state: in a salt it's usually smaller, and in an alloy it also counts how the atoms share the space.", "Our own script averages the atoms' charges, and gives any maximum of the density on a bond between two like atoms of a non-metal or metalloid to those atoms.", "Electrons between the atoms, as in an electride, count as an atom's unless the density has a maximum there.", "The remaining notes are on the crystal's structure and ground state.", "r²SCAN can give a metal moments that are too large, or that the real one lacks, and can choose the wrong order."], "values": {"mean_charges_e": {"Mn": 0.26, "Al": 1.51, "B": -1.01}, "mean_basin_volumes_Å3": {"Mn": 11.1, "Al": 7.6, "B": 9.1}}, "structure": {"cell": {"a": 2.965, "b": 11.079, "c": 2.921}, "sites": [["Mn", "4i", 0, 0.1442, 0], ["Al", "2c", 0.5, 0, 0.5], ["B", "4j", 0, 0.2924, 0.5]], "relaxed_in": "r²SCAN", "starting_structure": "a measured one from the Crystallography Open Database"}, "ground_state": {"method": "r²SCAN", "program": "our DFT code", "energy_above_hull_meV_per_atom": 0, "magnetic_order": "antiferromagnetic"}, "run_times": {"this_property": ["Our DFT code, r²SCAN single point with Bader charges (10 atoms, 1,120 k-points, spin-polarised): 31 s on 16 vCPUs (AMD EPYC)."]}}